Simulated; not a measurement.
{"material": "Pmmn Cu₃Sn(100) on P6₃/mmc Zr(0001)", "family": "joints between two conductors", "design": {"substrate": "Zr", "film": "Cu3Sn", "fit": 1}, "method": "One abrupt interface between two stoichiometric slabs in vacuum, at 0 K, with the film strained to the substrate. Indices are on the axes of each space group's standard setting. Each crystal was relaxed beforehand in r²SCAN+rVV10 in VASP. The learned potential PET-MAD ranked its faces and endings, and with D3 chose the arrangement, and but for magnetic metals and some other magnets set the film's thinning and inner displacements and each slab's far face, which DFT holds as they are. r²SCAN+rVV10 in our DFT code (PAW, 480 eV, dipole correction) relaxed up to 6 Å on each side of the interface, and the same atoms of each slab alone, for up to three pairs of endings. The values are those of the pair with the highest work of separation less the cost of its two cuts, which is the potential's less what the bare slabs gain in DFT.", "check_against_measurements": {"summary": "The works were compared with published values for 30 pairs. The 6 pairs of solid elements, whose values rest on estimated surface energies, were 0.27 J/m² off (root mean square), but the 24 of a metal on a carbide, nitride or boride, mostly measured as liquid drops and then raised by 28% (the median by which the solid metals' calculated surface energies exceed their liquids' measured surface tensions), were 1.3 J/m² too high on average, and their differences hardly beat predicting none (1.15 against 1.26 J/m²). The work functions of 41 faces, nearly all of elements, were 0.31 eV off, and 0.11 eV too low on average. Works between other compounds, and the distance, are unchecked. About a fifth of the library was added after this comparison: most of its magnets, ordered alloys and semimetals, every crystal of over 24 atoms, and those with Pr, Nd or a noble gas.", "properties": {"work of separation": {"bar": "missed, with an error in a change of 1.18 J/m², against a bar of 0.45 and 1.44 for predicting no change", "least_change_taken_as_resolved": "1.45 J/m²"}, "contact potential": {"bar": "missed, with an error in a change of 0.41 eV, against a bar of 0.30 and 0.82 for predicting no change", "least_change_taken_as_resolved": "0.45 eV"}}}, "warnings": ["Nothing tests how far the two crystals would react in time, or whether this interface could be grown. Other faces, endings or oxygen contents can give very different values."], "caution": "Some of these results are doubtful; see the notes after them.", "substrate": {"formula": "Zr", "space_group": "P6_3/mmc", "lattice_lengths_A": [3.236, 3.236, 5.14], "face": "(0001)", "cells_in_the_ending": 1, "outer_planes_before_relaxing": "Zr, Zr at 2.6 Å", "bare_work_function_eV": 4.39}, "film": {"formula": "Cu3Sn", "space_group": "Pmmn", "lattice_lengths_A": [4.282, 5.459, 4.757], "face": "(100)", "cells_in_the_ending": 1, "outer_planes_before_relaxing": "Cu₃Sn, Cu₃Sn at 2.1 Å", "on_the_relaxed_bare_face": "each element's outermost atom lies at a depth of 0.0 Å for Sn and 0.3 Å for Cu", "note": "The lattice lengths are the unstrained crystal's, and the bare levels the strained film's.", "bare_work_function_eV": 4.72}, "fit": "2 cells of Cu₃Sn(100) on 6 of Zr(0001), with [010] along [1-100], in 54.4 Å² and 78 atoms; the film is strained by +2.7% and +2.1% in the plane and −1.9% along its normal", "values": {"work_of_separation_J_per_m2": 3.44, "shortest_distance_across_A": 2.72, "contact_potential_eV": 0.33}, "standard_errors": {}, "definitions": {"work_of_separation_J_per_m2": "The energy to part the interface into two relaxed slabs, with the film still strained.", "shortest_distance_across_A": "The shortest distance between an atom of the substrate and one of the film.", "contact_potential_eV": "The film's work function less the substrate's, on the bare faces that join."}, "search": ["the learned potential PET-MAD, with D3's dispersion, relaxed 32 placings, and has a work of separation of 3.55 J/m² for this one", "Zr ends, before relaxing and in one cell of its face, in Zr, Zr at 2.6 Å", "Cu₃Sn ends, before relaxing and in one cell of its face, in Cu₃Sn, Cu₃Sn at 2.1 Å"], "other_endings": [], "bonding": "shortest distance across 2.72 Å (Cu–Zr, the film's atom first); contacts within 1.17 times their covalent radii and 0.7 Å of both atoms' shortest: Cu–Zr 33.1 per nm² at 2.72–3.33 Å, Sn–Zr 7.3 per nm² at 2.94–2.99 Å", "structure": {"cell_A": [[0.0, 5.605, 0.0], [-9.709, 0.0, 0.0], [0.0, 0.0, 38.4]], "symbols": "Zr Zr Zr Zr Zr Zr Zr Zr Zr Zr Zr Zr Zr Zr Zr Zr Zr Zr Zr Zr Zr Zr Zr Zr Zr Zr Zr Zr Zr Zr Cu Cu Cu Sn Cu Cu Cu Sn Cu Cu Cu Sn Cu Cu Cu Sn Cu Cu Cu Sn Cu Cu Cu Sn Cu Cu Cu Sn Cu Cu Cu Sn Cu Cu Cu Sn Cu Cu Cu Sn Cu Cu Cu Sn Cu Cu Cu Sn", "substrate_atoms": 30, "positions_from_the_learned_potential_A": [[-4.87, 0.93, 7.62], [-6.47, 1.87, 10.05], [-4.85, 0.93, 12.66], [-6.44, 1.84, 15.26], [-4.89, 1.15, 17.96], [-6.48, 3.74, 7.62], [-8.09, 4.67, 10.05], [-6.47, 3.74, 12.66], [-8.16, 4.63, 15.21], [-6.48, 3.84, 17.65], [-1.63, 0.93, 7.62], [-3.24, 1.87, 10.05], [-1.62, 0.93, 12.66], [-3.28, 1.86, 15.27], [-1.59, 0.81, 17.66], [-3.25, 3.74, 7.62], [-4.85, 4.67, 10.05], [-3.24, 3.74, 12.66], [-4.84, 4.77, 15.22], [-3.23, 3.87, 17.69], [-8.1, 0.93, 7.62], [-9.71, 1.87, 10.05], [-8.09, 0.93, 12.66], [-9.7, 1.88, 15.23], [-8.1, 0.81, 17.7], [-0.01, 3.74, 7.62], [-1.62, 4.67, 10.05], [-0.0, 3.74, 12.66], [-1.56, 4.62, 15.21], [-0.05, 3.5, 17.94], [-4.94, 2.37, 30.43], [-2.86, 3.9, 30.47], [-2.86, 0.85, 30.47], [-5.27, 5.18, 30.78], [-2.06, 5.18, 28.43], [-4.39, 3.85, 28.45], [-4.39, 0.9, 28.45], [-1.97, 2.37, 28.49], [-5.01, 2.37, 26.4], [-2.85, 3.81, 26.38], [-2.85, 0.94, 26.38], [-5.26, 5.18, 26.32], [-2.22, 5.17, 24.29], [-4.32, 3.66, 24.28], [-4.35, 1.03, 24.29], [-1.92, 2.39, 24.31], [-5.09, 2.26, 22.15], [-2.86, 3.83, 22.14], [-2.82, 0.93, 22.27], [-5.22, 5.12, 22.27], [-1.46, 4.84, 19.97], [-4.79, 3.45, 19.95], [-3.74, 5.6, 20.09], [-2.34, 2.31, 20.09], [-0.09, 2.37, 30.43], [-7.71, 3.9, 30.47], [-7.72, 0.85, 30.47], [-0.42, 5.18, 30.78], [-6.91, 5.18, 28.43], [-9.24, 3.85, 28.45], [-9.24, 0.9, 28.45], [-6.82, 2.37, 28.49], [-0.16, 2.37, 26.4], [-7.7, 3.81, 26.38], [-7.71, 0.94, 26.38], [-0.41, 5.18, 26.32], [-7.06, 5.18, 24.29], [-9.19, 3.7, 24.3], [-9.17, 1.08, 24.29], [-6.77, 2.35, 24.31], [-0.23, 2.49, 22.16], [-7.66, 3.81, 22.26], [-7.71, 0.89, 22.14], [-0.37, 5.23, 22.3], [-6.35, 5.43, 19.95], [-8.63, 4.68, 20.08], [-9.63, 1.25, 20.0], [-7.2, 2.39, 20.09]], "relaxed_positions_A": [[-4.87, 0.93, 7.62], [-6.47, 1.87, 10.05], [-4.85, 0.93, 12.66], [-6.44, 1.86, 15.26], [-4.86, 1.13, 17.91], [-6.48, 3.74, 7.62], [-8.09, 4.67, 10.05], [-6.47, 3.74, 12.66], [-8.16, 4.63, 15.21], [-6.46, 3.85, 17.65], [-1.63, 0.93, 7.62], [-3.24, 1.87, 10.05], [-1.62, 0.93, 12.66], [-3.28, 1.88, 15.27], [-1.59, 0.82, 17.65], [-3.25, 3.74, 7.62], [-4.85, 4.67, 10.05], [-3.24, 3.74, 12.66], [-4.84, 4.8, 15.24], [-3.24, 3.88, 17.68], [-8.1, 0.93, 7.62], [-9.71, 1.87, 10.05], [-8.09, 0.93, 12.66], [-9.7, 1.9, 15.21], [-8.11, 0.8, 17.68], [-0.01, 3.74, 7.62], [-1.62, 4.67, 10.05], [0.0, 3.74, 12.66], [-1.56, 4.62, 15.21], [-0.01, 3.56, 17.86], [-4.95, 2.37, 30.47], [-2.87, 3.89, 30.51], [-2.88, 0.84, 30.5], [-5.29, 5.17, 30.81], [-2.07, 5.17, 28.46], [-4.4, 3.84, 28.49], [-4.4, 0.89, 28.49], [-1.98, 2.37, 28.52], [-5.03, 2.37, 26.44], [-2.86, 3.8, 26.42], [-2.87, 0.93, 26.42], [-5.27, 5.17, 26.36], [-2.23, 5.17, 24.3], [-4.33, 3.67, 24.31], [-4.34, 1.03, 24.33], [-1.93, 2.38, 24.34], [-5.12, 2.32, 22.21], [-2.86, 3.84, 22.13], [-2.82, 0.96, 22.26], [-5.21, 5.15, 22.28], [-1.42, 4.83, 19.94], [-4.8, 3.42, 19.98], [-3.7, 5.56, 20.07], [-2.36, 2.32, 20.07], [-0.1, 2.37, 30.47], [-7.73, 3.89, 30.51], [-7.73, 0.84, 30.5], [-0.43, 5.17, 30.81], [-6.93, 5.17, 28.46], [-9.26, 3.84, 28.49], [-9.26, 0.89, 28.49], [-6.84, 2.37, 28.52], [-0.17, 2.37, 26.44], [-7.72, 3.8, 26.42], [-7.72, 0.93, 26.42], [-0.42, 5.17, 26.36], [-7.08, 5.17, 24.29], [-9.19, 3.69, 24.33], [-9.18, 1.06, 24.31], [-6.79, 2.35, 24.34], [-0.26, 2.42, 22.2], [-7.66, 3.77, 22.25], [-7.73, 0.87, 22.14], [-0.37, 5.18, 22.3], [-6.3, 5.46, 19.94], [-8.58, 4.72, 20.06], [-9.65, 1.27, 20.0], [-7.23, 2.38, 20.07]], "largest_force_eV_per_A": 0.035}, "notes_on_the_results": {"warnings": ["The joined cell has rearranged, moving an atom of Cu in Cu₃Sn by 1.2 Å, and another search could end elsewhere."]}, "run_times": ["structure search with the learned potential PET-MAD and D3 (78 atoms): 113 s on 16 vCPUs (AMD EPYC).", "r²SCAN+rVV10 relaxation of a slab in our DFT code, 3 runs (30 to 78 atoms): 32 to 283 s each on 16 vCPUs (AMD EPYC, Intel Xeon).", "r²SCAN+rVV10 single point of a slab in our DFT code, 3 runs (30 to 78 atoms): 19 to 217 s each on 16 vCPUs (AMD EPYC, Intel Xeon)."]}